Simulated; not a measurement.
{"reaction": "[CrF₄(H₂O)₂]⁻ + e⁻ ⇌ [CrF₄(H₂O)]²⁻ + H₂O", "what": "Reduction of Cr(III) with 4 × fluoride, at a net charge of −1, to Cr(II), with no proton", "ligand": {"name": "fluoride", "as_a_neutral_molecule": "HF", "SMILES_without_its_movable_protons,_and_with_its_donors_numbered": "[F-:1]"}, "about": "An equilibrium in water at 25 °C and infinite dilution, of the sort that decides what wet etches, cleans and polishes dissolve and keep in solution. A complex here has one central atom, and is given in its lowest form found, with whatever number of bound waters that has. Ions and ligands are crossed to fill series, so many of these species would really precipitate, polymerise or react further, or form too slowly to be seen, and none of that is considered.", "series": ["Reduction of M(III) with 4 × fluoride, at a net charge of −1, to M(II), with no proton", "Reduction of Cr(III) with 4 × L, at a net charge of −1, to Cr(II), with no proton", "Reduction of Cr(III) with n × fluoride, at a net charge of +3 − n, to Cr(II), with no proton", "Reduction of Cr(III) with 4 × fluoride, at a net charge of q, to Cr(II), with no proton"], "method": {"solvent": "There are two models of the water, both inside a continuum. The fuller one gives each solute 12 explicit outer waters, beyond any that are bound to its centre. The other has no outer waters. The continuum has no hydrogen bonds, and hydrates small or highly charged ions too weakly, so without outer waters a reaction that neutralises charge is often too favourable by many powers of ten.", "structures": "The learned potential OrbMol-v2, with a cheap continuum and corrections from DFT, searched the number of bound waters, the donors, the protons' places, the shape and the conformation. The lowest forms were then relaxed in B3LYP-D4 by PySCF, in C-PCM water with SMD's radii, with def2-SVP on H to F, def2-TZVP on heavier atoms (less the main groups' f functions), and diffuse functions on N, chalcogens and halogens. They were ranked by their free energy in ωB97M-V, the main method, less 8 kJ/mol for each bound water, which is our estimate of its gain from outer waters. The lowest was given outer waters, as were any close second and any likely form with one or two more bound waters, which may last only among outer ones. The lowest of those was then taken, by that method and the potential's vibrations, or by DFT's own where those were in doubt. It's used in every method. The model with no outer waters uses the form from which that cluster was begun, which needn't be its own lowest. Except under its clusters, a species is described below as it is with no outer waters.", "outer_waters": "The learned potential searched about 250 arrangements of the outer waters on that form, and B3LYP-D4 relaxed the whole of the likeliest cluster in which the solute keeps its protons and ligands. Its vibrations are from one-sided differences of DFT's forces, less the potential's estimate of their anharmonic error. A solute X has the chemical potential of X(H₂O)₁₂, less that of (H₂O)₁₂ at a twelfth of the liquid's concentration. One minimum so stands for the liquid's many arrangements. Bound waters may come off as it relaxes, which leaves more than 12 outer ones, and those further ones are subtracted at water's own chemical potential. The solute's conformation isn't searched again among the waters, so it may keep an inner hydrogen bond that they would really open. A free ligand, or an ion with only water's ligands, usually has the mean of two or three independent searches. Any CCSD(T) value with outer waters is ωB97M-V's, plus what CCSD(T) changes in the reaction without them, in which each proton is for this counted as H₃O⁺ less H₂O. There is none if a species has another form among the waters.", "free_energies": "All methods share the terms for nuclear motion: a rigid rotor with B3LYP-D4's unscaled harmonic vibrations, from differences of its forces, with Grimme's free-rotor entropy for modes under about 100 cm⁻¹. Small imaginary wavenumbers, which waters' nearly free turns often give, count as real. The terms include the spin's multiplicity and the symmetry number, which for a complex and its clusters is that of its donors on the nearest ideal polyhedron, halved if it's chiral and its ligand isn't. A linear complex has the whole molecule's, if that is larger. Other forms, conformers and orbital degeneracy aren't counted. Solutes are at 1 mol/L, and water is the pure liquid.", "stand_ins": "So it searched again, with a closed-shell element standing in for the centre, for the forms and outer waters of [CrF₄(H₂O)₂]⁻, and for the forms and outer waters of [CrF₄]²⁻. DFT relaxed both results with the real element, and the second was taken if it was clearly lower or a new form.", "energies": "Final energies are single points by PySCF, in the def2-TZVPD basis with density fitting, in SMD's continuum of water at 25 °C, with SMD18's radii for Br and I and at least 2 Å for each metal. Elements past Kr have def2's scalar-relativistic core potentials, and there is no other relativity, no spin–orbit coupling and no counterpoise correction. The second continuum is C-PCM, with 1.2 times the van der Waals radii (1.32 Å for H, and at least 2.4 Å for metals) and no surface tensions. The values in a vacuum are on the same structures. There most ions with two or more negative charges don't bind their last electrons, which only the basis holds in. Open shells are unrestricted. Several fillings of the centre's open shell were tried where its levels lie close.", "water": "With outer waters, a water molecule's chemical potential is the step from (H₂O)₁₂ to (H₂O)₁₃, by the means of about 16 searches of each. Without them, it's that of one molecule in the continuum, at 55.34 mol/L.", "protons": "With outer waters, the proton's chemical potential is calculated, as the step from (H₂O)₁₂ to H⁺(H₂O)₁₂. Without them it isn't calculated: its hydration free energy is −1112.5 kJ/mol, which Tissandier and colleagues derived from measurements (as given by Kelly, Cramer and Truhlar, J. Phys. Chem. B 111, 408).", "electrons": "The electron is at the standard hydrogen electrode, with H₂ gas at 1 bar calculated in the same method.", "properties": "Charges, spins and Wiberg's bond orders are of ωB97M-V's orbitals in SMD, in intrinsic atomic orbitals that are built on the free atoms' Hartree–Fock orbitals. The frontier levels are that calculation's too, where the lowest empty one is often a diffuse state, and the dipole is about the centre of mass.", "tests": "Of 464 species that were searched again with twice the starts, 13 came out over 14 kJ/mol lower with outer waters, which is 2.5 powers of ten in a constant, and 13 as much higher. The largest fall was 25 kJ/mol. Of 925 searches of outer waters on ions that had several, 1 ended over 25 kJ/mol above their middle one, or the lower of two. Such a stray is left out, but wouldn't be noticed in a complex with a ligand, which nearly always has only one. In 189 reactions with no outer waters, ωB97M-V/def2-QZVPPD was 2.9 kJ/mol from the main method on average (4.2% of their free energies' mean size). In 189 reactions with no outer waters, ωB97M-V by Psi4 was 0.9 kJ/mol from the main method on average (1.3% of their free energies' mean size).", "runs": "The runs below include those on rival forms, whose warnings needn't apply to the forms that are used."}, "results": [{"model": "with 12 outer waters", "equation": "[CrF₄(H₂O)₂]⁻ + e⁻ ⇌ [CrF₄(H₂O)]²⁻ + H₂O", "known_error": "Against 76 potentials that were measured, or follow from measured constants, ωB97M-V's values with 12 outer waters were 0.20 V off on average (34% of their mean size), with a mean error of +0.12. The other methods' average misses were: PBE0-D3(BJ) 0.19, r²SCAN-D4 0.31, CCSD(T) 0.08 (on 12). Between like-charged cases that differ only in the ion or the ligand, the 104 changes were off by 35% of their measured mean size, and 96% of the 83 of 0.2 V or more had the right sign. Within one oxidation state, the 46 changes were off by 14% of their measured mean size, and 100% of the 35 of 0.2 V or more had the right sign. The check of ωB97M-V, whose marks were 0.3 V, 50% and 85%, was passed. For the 4 with this case's charges, the mean error was +0.44. For the 4 with this ion, the mean error was −0.08. Too few have this ligand to give an error for those.", "scatter": "Independent searches of one solute's outer waters scatter by about 6 kJ/mol, which here is a standard deviation of about 0.08 in the value.", "standard potential against the hydrogen electrode, in V": {"ωB97M-V": -1.0, "PBE0-D3(BJ)": -0.93, "r²SCAN-D4": -1.47}, "agreement": "The 3 methods agree in sign, and span 0.54, or 54% of ωB97M-V's value. They share the structures and the model of the water, whose errors aren't in that spread."}, {"model": "with no outer waters", "equation": "[CrF₄(H₂O)₂]⁻ + e⁻ ⇌ [CrF₄]²⁻ + 2 H₂O", "known_error": "Against 76 potentials that were measured, or follow from measured constants, ωB97M-V's values with no outer waters were 0.47 V off on average (83% of their mean size), with a mean error of +0.43. The other methods' average misses were: PBE0-D3(BJ) 0.36, r²SCAN-D4 0.27, LC-ωPBE-D3(BJ) 0.44, CCSD(T) 0.29 (on 12). Between like-charged cases that differ only in the ion or the ligand, the 104 changes were off by 29% of their measured mean size, and 99% of the 83 of 0.2 V or more had the right sign. Within one oxidation state, the 46 changes were off by 18% of their measured mean size, and 100% of the 35 of 0.2 V or more had the right sign. The check of ωB97M-V, whose marks were 0.3 V, 50% and 85%, was missed. For the 4 with this case's charges, the mean error was +0.18. For the 4 with this ion, the mean error was +0.47. Too few have this ligand to give an error for those.", "standard potential against the hydrogen electrode, in V": {"ωB97M-V": -1.1, "PBE0-D3(BJ)": -1.15, "r²SCAN-D4": -1.64, "LC-ωPBE-D3(BJ)": -1.03}, "agreement": "The 4 methods agree in sign, and span 0.61, or 55% of ωB97M-V's value. They share the structures and the model of the water, whose errors aren't in that spread.", "in_another_continuum": {"ωB97M-V in C-PCM": -1.13}}], "free_energy's_parts_kJ_per_mol, with H₂ as the reductant": {"ωB97M-V energy in a vacuum": 1877.2, "ωB97M-V SMD solvation": -579.7, "the protons' cited hydration": -1112.5, "B3LYP-D4 nuclear motion, with spin and symmetry": -79.2, "total with no outer waters": 105.8, "ωB97M-V change to the model with outer waters": -9.3, "total with 12 outer waters": 96.5}, "species": [{"species": "[CrF₄(H₂O)₂]⁻", "spin": "quartet", "spins_tried": ["quartet"], "ωB97M-V_⟨S²⟩": 3.762, "coordination_number": 6, "shape": "octahedral", "opposite_each_other": ["F and F", "F and H₂O", "F and H₂O"], "bonds_to_the_centre": [{"donor": "F", "B3LYP-D4_lengths_Å": [1.878, 1.879, 1.901, 1.903], "ωB97M-V_bond_orders": [0.48, 0.48, 0.43, 0.42]}, {"donor": "H₂O", "B3LYP-D4_lengths_Å": [2.111, 2.112], "ωB97M-V_bond_orders": [0.24, 0.24]}], "ωB97M-V_charges_e": {"Cr": 1.62, "F, on average": -0.72, "H₂O, on average": 0.13}, "ωB97M-V_spin_on_the_centre": 2.83, "most_positive_proton": {"on": "O", "ωB97M-V_charge_e": 0.434, "B3LYP-D4_bond_length_Å": 0.972}, "ωB97M-V_levels_eV": {"highest filled": -9.803, "lowest empty": 0.754}, "ωB97M-V_dipole_D": 12.99, "ωB97M-V_SMD_solvation_energy_kJ_per_mol": -385.2, "B3LYP-D4_zero_point_energy_kJ_per_mol": 149.7, "symmetry_number": 2, "searched": {"relaxations by the learned potential": 704, "constitutions ranked by DFT": 17, "forms that DFT began to relax": 14}, "B3LYP-D4_harmonic_wavenumbers_cm⁻¹": "5 122 144 153 156 180 199 208 238 244 248 317 340 454 475 482 496 507 531 622 647 1570 1573 3743 3745 3817 3818", "B3LYP-D4_atoms_Å": "Cr 0.000 0.000 0.000; F -0.487 -0.050 1.839; F 0.790 0.144 -1.724; F -1.550 0.935 -0.501; F -0.760 -1.678 -0.367; O 1.797 -0.928 0.607; O 0.928 1.845 0.443; H 1.699 -1.489 1.394; H 1.746 2.016 -0.052; H 2.212 -1.490 -0.068; H 1.159 1.952 1.380", "its_clusters_with_outer_waters": [{"hydrogen_bonds_given_to_the_outer_waters": 4, "hydrogen_bonds_taken_from_them": 7, "ωB97M-V_charge_on_them_e": -0.1, "B3LYP-D4_bonds_to_the_centre_Å": {"F": [1.896, 1.914, 1.914, 1.933], "H₂O": [2.031, 2.048]}, "ωB97M-V_chemical_potential_less_that_with_no_outer_waters_kJ_per_mol": -49.6}], "the_first_cluster's_B3LYP-D4_atoms_Å": "Cr 0.000 0.000 0.000; F -0.519 -0.467 1.763; F 0.627 0.477 -1.765; F -1.453 1.239 -0.129; F -1.094 -1.385 -0.743; O 1.595 -1.254 0.096; O 1.224 1.423 0.819; H 1.546 -2.019 0.728; H 1.826 1.830 0.151; H 1.889 -1.630 -0.784; H 0.797 2.189 1.302; O -0.981 -3.789 0.505; H -1.066 -2.902 0.089; H -0.149 -3.726 1.022; O -0.272 -2.697 -2.965; H -0.399 -3.627 -2.663; H -0.621 -2.161 -2.219; O 0.115 3.547 1.987; H 0.784 4.224 2.171; H -0.351 3.851 1.163; O 0.582 4.108 -2.479; H 0.151 3.416 -3.029; H 1.369 3.646 -2.121; O -0.595 1.857 -3.677; H -0.136 1.272 -3.026; H -0.320 1.541 -4.551; O 2.503 2.313 -1.422; H 3.422 2.128 -1.669; H 1.967 1.563 -1.768; O -0.606 -5.213 -1.794; H 0.238 -5.686 -1.744; H -0.710 -4.776 -0.908; O -1.202 3.912 -0.348; H -1.345 2.939 -0.329; H -0.564 4.046 -1.088; O 1.412 -3.290 1.866; H 1.268 -2.762 2.694; H 2.185 -3.852 2.023; O 0.726 -1.543 3.808; H 0.265 -1.048 3.085; H 1.446 -0.962 4.095; O -3.030 1.239 -2.357; H -2.549 1.179 -1.504; H -2.312 1.461 -2.985; O 2.310 -2.242 -2.275; H 2.766 -3.094 -2.200; H 1.402 -2.461 -2.618"}, {"species": "[CrF₄]²⁻", "spin": "quintet", "spins_tried": ["quintet"], "ωB97M-V_⟨S²⟩": 6.007, "coordination_number": 4, "shape": "square planar", "bonds_to_the_centre": [{"donor": "F", "B3LYP-D4_lengths_Å": [1.964, 1.964, 1.965, 1.965], "ωB97M-V_bond_orders": [0.34, 0.34, 0.33, 0.33]}], "ωB97M-V_charges_e": {"Cr": 1.23, "F, on average": -0.81}, "ωB97M-V_spin_on_the_centre": 3.87, "ωB97M-V_levels_eV": {"highest filled": -7.69, "lowest empty": 0.659}, "ωB97M-V_dipole_D": 0.01, "ωB97M-V_SMD_solvation_energy_kJ_per_mol": -903.2, "B3LYP-D4_zero_point_energy_kJ_per_mol": 15.5, "B3LYP-D4_symmetric_stretch_of_the_bonds_to_the_centre_cm⁻¹": 421, "symmetry_number": 8, "searched": {"relaxations by the learned potential": 352, "constitutions ranked by DFT": 10, "forms that DFT began to relax": 18}, "B3LYP-D4_harmonic_wavenumbers_cm⁻¹": "56 185 216 222 226 364 420 454 455", "B3LYP-D4_atoms_Å": "Cr 0.000 0.000 0.000; F -0.556 -1.592 1.008; F 0.563 1.591 -1.006; F 0.129 -1.079 -1.637; F -0.132 1.080 1.637", "its_clusters_with_outer_waters": [{"its_form_in_this_cluster": {"form": "[CrF₄(H₂O)]²⁻", "spin": "quintet", "shape": "square pyramidal", "donors": {"F": 4, "H₂O": 1}}, "hydrogen_bonds_given_to_the_outer_waters": 1, "hydrogen_bonds_taken_from_them": 9, "ωB97M-V_charge_on_them_e": -0.55, "B3LYP-D4_bonds_to_the_centre_Å": {"F": [1.991, 2.001, 2.006, 2.019], "H₂O": [2.648]}, "ωB97M-V_chemical_potential_less_that_with_no_outer_waters_kJ_per_mol": -84.0}], "the_first_cluster's_B3LYP-D4_atoms_Å": "Cr 0.000 0.000 0.000; F -0.459 -1.627 1.052; F 0.472 1.646 -1.044; F 0.555 -1.143 -1.569; F -0.574 1.152 1.532; O 2.047 3.511 -0.081; H 2.920 3.389 -0.483; H 1.474 2.815 -0.497; O 1.758 2.143 2.346; H 0.837 1.839 2.161; H 1.953 2.734 1.584; O -1.780 -2.377 -2.215; H -1.867 -3.201 -1.683; H -0.878 -2.044 -2.017; O 2.465 -0.168 0.953; H 3.062 0.093 0.235; H 2.366 0.645 1.503; O -2.973 -1.759 1.954; H -2.050 -1.768 1.611; H -3.119 -0.812 2.162; O -2.542 0.051 -1.035; H -2.308 0.696 -1.734; H -2.421 -0.829 -1.456; O 2.197 -3.199 -1.384; H 1.613 -2.409 -1.506; H 2.139 -3.684 -2.221; O 0.424 -4.056 0.613; H 1.098 -3.902 -0.086; H 0.112 -3.141 0.830; O -1.892 -4.698 -0.669; H -1.025 -4.557 -0.204; H -1.761 -5.492 -1.209; O -1.375 1.883 -2.863; H -1.634 2.793 -3.068; H -0.655 1.944 -2.181; O 0.297 -0.092 -4.062; H 0.452 -0.490 -3.178; H -0.317 0.643 -3.866; O -3.042 1.038 2.404; H -2.100 1.122 2.104; H -3.029 1.273 3.344"}], "run_times": ["a search by a learned potential (OrbMol-v2, with a cheap continuum), with single points by B3LYP-D4 in C-PCM water in PySCF, 2 runs (3 to 11 atoms): 18 to 100 s each on 8 vCPUs (AMD EPYC).", "relaxation of the likeliest forms by B3LYP-D4 in C-PCM water, in PySCF, 4 runs (8 to 11 atoms): 185 to 433 s each on 8 vCPUs (AMD EPYC, Intel Xeon).", "a search by a learned potential (OrbMol-v2, with a cheap continuum), with single points and forces by B3LYP-D4 in C-PCM water in PySCF, 2 runs (11 to 14 atoms): 142 to 229 s each on 8 vCPUs (AMD EPYC).", "a search by a learned potential (OrbMol-v2, with a cheap continuum and a closed-shell stand-in for the centre), with single points by B3LYP-D4 in C-PCM water in PySCF (8 atoms): 69 s on 8 vCPUs (AMD EPYC).", "relaxation of the likeliest forms by B3LYP-D4 in C-PCM water, in PySCF, 2 runs (3 to 5 atoms): 17 to 63 s each on 4 vCPUs (AMD EPYC).", "a search by a learned potential (OrbMol-v2, with a cheap continuum and a closed-shell stand-in for the centre), with single points and forces by B3LYP-D4 in C-PCM water in PySCF, 2 runs (11 atoms): 145 to 160 s each on 8 vCPUs (AMD EPYC).", "vibrations by B3LYP-D4 in C-PCM water, in PySCF, 3 runs (2 to 5 atoms): 5 to 43 s each on 4 vCPUs (AMD EPYC).", "def2-TZVPD single points in PySCF, in four functionals in SMD water, and in ωB97M-V also in C-PCM and a vacuum, 9 runs (2 to 11 atoms): 5 to 323 s each on 4 vCPUs (AMD EPYC, Intel Xeon).", "vibrations by B3LYP-D4 in C-PCM water, in PySCF (11 atoms): 84 s on 16 vCPUs (AMD EPYC).", "a search of outer waters by a learned potential (OrbMol-v2, with a cheap continuum), 3 runs (41 to 47 atoms): 637 to 842 s each on 32 vCPUs (AMD EPYC).", "relaxation with outer waters by B3LYP-D4 in C-PCM water, in PySCF, 6 runs (41 to 47 atoms): 756 to 1,503 s each on 16 vCPUs (AMD EPYC, Intel Xeon).", "a search of outer waters by a learned potential (OrbMol-v2, with a cheap continuum), with a closed-shell stand-in for the centre, 3 runs (41 to 47 atoms): 528 to 855 s each on 32 vCPUs (AMD EPYC, Intel Xeon).", "vibrations with outer waters by B3LYP-D4 in C-PCM water, in PySCF, 4 runs (41 to 47 atoms): 802 to 1,693 s each on 32 vCPUs (AMD EPYC).", "def2-TZVPD single points in PySCF, in three functionals in SMD water, 3 runs (41 to 47 atoms): 833 to 1,472 s each on 16 vCPUs (AMD EPYC, Intel Xeon).", "a search for forms with more bound waters by a learned potential (OrbMol-v2, with a cheap continuum), with single points by B3LYP-D4 in C-PCM water in PySCF (11 atoms): 74 s on 8 vCPUs (AMD EPYC).", "relaxation by B3LYP-D4 in C-PCM water, in PySCF (2 atoms): 17 s on 4 vCPUs (AMD EPYC)."]}